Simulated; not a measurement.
{"formula": "NaTcF6", "space_group": "R-3", "property": "relaxed structure and formation energy", "method": {"name": "r²SCAN", "program": "dft", "known_error": "On oxides and halides in our tests, it missed measured formation enthalpies by 0.07 eV per atom and volumes by 1% on average. Its competing phases and elements may have used any of our builds. Put on one zero, their energies agreed within 0.13 meV per atom in nine of ten, but about one magnetic run in fifty ended in another state."}, "notes": ["A learned potential took the relaxation's first steps, and DFT finished it. No distortion of lower symmetry was looked for, except any that an order of spins or orbitals brings, so the crystal may be unstable against one.", "The hull is built from a list of measured and predicted phases of these elements, in the same method. Most of those were relaxed by a learned potential and then loosely by DFT, which in a few left the potential's cell as it was.", "In our tests the cohesive energies of 22 transition metals missed by 0.4 eV per atom on average, and a compound carries its elements' errors in proportion.", "The density takes Tc's mass number as 98.", "The formation energy is relative to bcc Na, hcp Tc and F₂ molecules.", "Our list of phases has no other structure of this formula, so none was compared.", "Technetium has no stable isotope, so this crystal is radioactive.", "r²SCAN can choose the wrong magnetic order, or give one to a crystal that really has none."], "caution": "Some of these results are doubtful; see the notes after them.", "values": {"formation_energy_eV_per_atom": -2.55, "energy_above_hull_meV_per_atom": 0, "cohesive_energy_eV_per_atom": 4.13, "band_gap_eV": 0.33, "gap_is_direct": false, "least_direct_gap_eV": 0.43, "density_g_per_cm3": 3.29, "volume_Å3_per_atom": 14.8, "magnetic_order": "ferromagnetic", "kind_of_order_is_decided_in_this_method": false, "net_moment_μB_per_formula_unit": 2.0, "dimensions_of_bonding": 3, "is_polar": false, "nearest_neighbours_Å": {"Tc–F": 1.88, "Na–F": 2.28}, "neighbours": {"Na": "6 F at 2.28 Å [NaF₆ octahedron]", "Tc": "6 F at 1.88 Å [TcF₆ octahedron]", "F": "1 Tc at 1.88 Å and 1 Na at 2.28 Å"}, "shortest_distances_of_other_pairs_Å": {"Na–Tc": 3.91}, "lowest_mixture_of_other_formulas": [{"formula": "Na2TcF6", "space_group": "P4_2/mnm", "share_of_atoms": 0.562, "formation_energy_eV_per_atom": -2.798, "structure_is_from": "OQMD"}, {"formula": "TcF6", "space_group": "Pnma", "share_of_atoms": 0.438, "formation_energy_eV_per_atom": -2.158, "structure_is_from": "the Materials Project"}], "energy_above_that_mixture_meV_per_atom": -32}, "structure": {"cell": {"a": 5.259, "c": 14.827}, "sites": [["Na", "3a", 0, 0, 0], ["Tc", "3b", 0, 0, 0.5], ["F", "18f", 0.0167, 0.2956, 0.5748]], "relaxed_in": "r²SCAN", "before_relaxation": {"source": "a calculated one from the Alexandria database", "space_group": "R-3", "cell": {"a": 5.386, "c": 15.014}, "sites": [["Na", "3a", 0, 0, 0], ["Tc", "3b", 0, 0, 0.5], ["F", "18f", 0.0228, 0.2983, 0.5738]]}}, "notes_on_the_results": {"notes": ["Through its 6 F, Na shares corners with 6 Tc. Through its 6 F, Tc shares corners with 6 Na.", "The magnetic order is undecided, since the lowest states are too close to rank with confidence.", "The gap depends on the order: in r²SCAN and on the same k-points, another state, with opposed spins and no net moment, has a gap that is 0.08 eV wider.", "The band gap is indirect, from a point near k = (0.41, 0.01, 0.98) to Γ. Both edges of the gap belong to the majority spin. The least direct gap within one spin lies at Γ. Here k is in the reciprocal axes of the conventional cell.", "Without a U, the gap in r²SCAN of a compound with moments on an open d shell can be several times too narrow."]}, "run_times": {"relaxation_and_ground_state": ["The learned potential PET-MAD, first guess at the structure, which DFT may not use (8 atoms): 12 s on 4 vCPUs (AMD EPYC).", "r²SCAN single point, 7 runs: from 8 s (8 atoms, 196 k-points, light settings) to 21 s (8 atoms, 400 k-points, spin-polarised) on 4 vCPUs (Intel Xeon), summing to 1.7 min.", "r²SCAN single point, 3 runs (16 atoms, spin-polarised): from 6 s (100 k-points, light settings) to 19 s (200 k-points) on 16 vCPUs, summing to 39 s.", "r²SCAN relaxation (8 atoms, 196 k-points, spin-polarised, 8 steps): 6 s on 16 vCPUs (AMD EPYC).", "r²SCAN single point with band energies, 2 runs (8 atoms, 400 k-points, spin-polarised): 10 s (bands at 173 k-points) and 13 s (bands at 18 k-points) on 16 vCPUs (Intel Xeon).", "Together these used 26 vCPU-minutes."]}}